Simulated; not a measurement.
{"formula": "Tb2O2S", "space_group": "P-3m1", "property": "lattice thermal conductivity", "of": {"temperature_K": 300}, "method": {"name": "the phonons' Boltzmann equation with three-phonon, four-phonon and isotope scattering, and wave-like tunnelling between branches, on forces from r²SCAN", "program": "Our DFT code, phono3py 4.13 and FourPhonon 1.3, with our own scripts for the force constants", "known_error": "In our test of r²SCAN near 300 K on 44 crystals that are bonded in three dimensions, it lay typically 13% above single crystals' measured values and 50% above polycrystals', and one in ten was off by a factor of 2."}, "notes": ["The crystal is taken as perfectly ordered, and any mixing of its elements on one kind of site, as in a solid solution, would usually lower the conductivity, and greatly if their masses differ widely.", "The conductivity is a mean over directions, for the perfect lattice as it is at 0 K, whether or not that survives to this temperature.", "The force constants were fitted to the forces in 114 randomly displaced supercells, with Born charges found by perturbation theory in our DFT code with r²SCAN.", "The strongest bonds set the cubic forces' share, which says little of a loosely held atom.", "The carriers' medians are weighted by the heat that each mode carries, and that of the free path needn't be the product of the other two. These medians follow whichever modes still carry the heat, so more scattering can raise them.", "Branches are counted from the lowest at each wavevector.", "The phonons' mesh has 2,601 wavevectors, and a listed mode's share of the heat is that of all its equivalent wavevectors together. The modes nearest Γ also stand for the longer waves that the mesh misses, so their shares, and those of the lowest frequencies, depend on the mesh.", "Tunnelling between branches is in the conductivity, and is left out of the shares of the heat and of the medians.", "The grains' walls are taken to scatter every phonon. The values by axis within one grain have the bulk crystal's tunnelling.", "The 4f levels of Tb, which scatter phonons and hold heat in a real crystal, are left out.", "Wavevectors q are in the reciprocal axes of the conventional cell.", "Our tests of these vibrations against measurement had no crystal with a partly filled 4f shell in the core.", "The remaining notes are on the crystal's structure and ground state.", "Tb is calculated as trivalent, with its 4f electrons held in the core, so their moment and levels are left out. Its PAW file is pslibrary's, regenerated with an added f projector that was set by agreement with VASP.", "Tb's filled 4f level can really lie above the anions' bands, and narrow the gap greatly.", "The gap in r²SCAN is usually too narrow, unless a real 4f level lies inside it."], "structure": {"cell": {"a": 3.812, "c": 6.618}, "sites": [["Tb", "2d", "1/3", "2/3", 0.2827], ["O", "2d", "1/3", "2/3", 0.6289], ["S", "1a", 0, 0, 0]], "relaxed_in": "r²SCAN", "starting_structure": "a calculated one from the Materials Project"}, "values": {"conductivity_W_per_m_K": 16, "conductivity_by_axis_W_per_m_K": {"a": 18, "b": 18, "c": 12}, "isotopically_pure_conductivity_W_per_m_K": 16, "conductivity_in_100_nm_grains_W_per_m_K": 8.8, "conductivity_by_axis_within_one_100_nm_grain_W_per_m_K": {"a": 11, "b": 11, "c": 5.1}, "frequency_below_which_heat_is_carried_in_100_nm_grains_cm-1": {"50%": 92, "90%": 183}, "percent_of_heat_by_the_lowest_three_branches_in_100_nm_grains": 70, "lattice_thermal_diffusivity_mm2_per_s": 7.5, "isochoric_heat_capacity_MJ_per_m3_K": 2.11, "heat_carriers": {"median_free_path_nm": 62, "median_speed_km_per_s": 2.6, "median_lifetime_ps": 23, "percent_of_heat_capacity_that_carries_half_the_heat": 2.0}, "frequency_below_which_heat_is_carried_cm-1": {"50%": 71, "90%": 147}, "percent_of_heat_by_frequency_cm-1": {"0 to 20": 3, "20 to 40": 20, "40 to 60": 17, "60 to 80": 16, "80 to 100": 17, "100 to 120": 10, "120 to 140": 6, "140 to 160": 3, "160 to 180": 2, "180 to 200": 2, "over 200": 5}, "percent_of_heat_by_branch": {"1": 27, "2": 24, "3": 30, "4": 6, "5": 5, "6": 2, "7 to 15": 5}, "modes_that_carry_the_most_heat": [{"branch": 3, "at": "q = (0, 0, 1/9)", "equivalent_wavevectors": 2, "frequency_cm-1": 29, "speed_km_per_s": 5.2, "lifetime_ps": 390, "percent_of_heat": 4.8}, {"branch": 3, "at": "q = (1/17, 0, 0)", "equivalent_wavevectors": 6, "frequency_cm-1": 32, "speed_km_per_s": 5.3, "lifetime_ps": 130, "percent_of_heat": 4.8}, {"branch": 3, "at": "q = (1/17, 0, 1/9)", "equivalent_wavevectors": 6, "frequency_cm-1": 44, "speed_km_per_s": 5.2, "lifetime_ps": 81, "percent_of_heat": 2.6}, {"branch": 1, "at": "q = (1/17, 0, 0)", "equivalent_wavevectors": 6, "frequency_cm-1": 17, "speed_km_per_s": 2.8, "lifetime_ps": 200, "percent_of_heat": 2.1}, {"branch": 1, "at": "q = (0, 1/17, 1/9)", "equivalent_wavevectors": 6, "frequency_cm-1": 25, "speed_km_per_s": 3.0, "lifetime_ps": 200, "percent_of_heat": 2.0}, {"branch": 3, "at": "q = (1/17, 1/17, 1/9)", "equivalent_wavevectors": 12, "frequency_cm-1": 62, "speed_km_per_s": 4.9, "lifetime_ps": 31, "percent_of_heat": 1.4}, {"branch": 3, "at": "q = (0, 1/17, 1/9)", "equivalent_wavevectors": 6, "frequency_cm-1": 43, "speed_km_per_s": 5.1, "lifetime_ps": 45, "percent_of_heat": 1.4}, {"branch": 2, "at": "q = (1/17, 0, 1/9)", "equivalent_wavevectors": 6, "frequency_cm-1": 25, "speed_km_per_s": 3.0, "lifetime_ps": 120, "percent_of_heat": 1.3}], "heat_capacity_weighted_anharmonic_linewidth_percent_of_frequency": 1.1, "cubic_forces_at_classical_thermal_displacements_percent_of_harmonic": 14, "four_phonon_percent_of_heat_carrying_phonons_scattering": 4, "tunnelling_percent_of_conductivity": 1}, "ground_state": {"method": "r²SCAN", "program": "our DFT code", "energy_above_hull_meV_per_atom": 0, "magnetic_order_without_4f_moments": "none"}, "notes_on_the_results": {"notes": ["The conductivity would be 5% higher without four-phonon scattering, and 2% lower in the relaxation-time approximation.", "Our own correction for the longest sound waves, which phono3py's mesh samples poorly, gives 9% of the conductivity.", "By the fitted force constants, the lowest optical mode at Γ is 108 cm⁻¹, moving the atoms mostly perpendicular to c, with 98% of its kinetic energy on Tb; and the lowest mode of the waves that double the cell, at A, is 64 cm⁻¹, moving the atoms mostly perpendicular to c, with 93% of its kinetic energy on Tb.", "A separate calculation of its harmonic spectrum, by frozen waves, found no imaginary mode at its own wavevectors."]}, "run_times": {"this_property": ["Drawing of randomly displaced supercells: 1 s on 4 vCPUs (AMD EPYC).", "Our DFT code, r²SCAN single point, 118 runs: from 7 s (20 atoms, 2×2×2 k-mesh) to 25 s (30 atoms, 18 k-points) on 4 vCPUs (AMD EPYC), summing to 24 min.", "Our DFT code, r²SCAN DFPT permittivity and Born charges with their ground state (5 atoms, 144 k-points, 144-point k-mesh for the field's response in a reduced basis, 400-point k-mesh for the sum of the electric susceptibility): 53 s on 4 vCPUs (AMD EPYC).", "phono3py and FourPhonon, phonon Boltzmann transport with three-phonon scattering and randomly sampled four-phonon processes, after a fit of force constants to given forces (5 atoms, 2,601 three-phonon q-points): 2.4 min on 16 vCPUs (Intel Xeon).", "Together these used 2.3 vCPU-hours."]}}